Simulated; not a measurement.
{"formula": "La5GaAl2", "space_group": "I4/mcm", "property": "a calculation that gave no result", "of": {"calculation": "the spins' linear response", "settings": {"transition": "Curie", "functional": "r2SCAN"}}, "method": {"name": "the spins' linear response, for the crystal as relaxed in r²SCAN", "program": "dft"}, "caution": "The crystal's structure or ground state is in some doubt; see the notes after the results.", "structure": {"cell": {"a": 8.678, "c": 12.796}, "sites": [["La", "4c", 0, 0, 0], ["La", "16l", 0.1726, 0.6726, 0.1543], ["Ga", "4a", 0, 0, 0.25], ["Al", "8h", 0.3816, 0.8816, 0]], "relaxed_in": "r²SCAN", "starting_structure": "a calculated one from the Alexandria database"}, "ground_state": {"method": "r²SCAN", "program": "dft", "energy_above_hull_meV_per_atom": 33, "magnetic_order": "ferromagnetic"}, "notes_on_the_results": {"notes": ["The calculation in r²SCAN gave no ordering temperature. The response couldn't be completed, as happens where a moment dies on the finer mesh or the state is unstable, so there are no values.", "The remaining notes are on the crystal's structure and ground state.", "The crystal's relaxation moved far from the starting structure.", "DFT often gives a metal weak moments that the real one lacks, so this one's may not be real."]}, "run_times": {"this_calculation": ["r²SCAN single point (16 atoms, 3×3×3 k-mesh, spin-polarised, light settings): 21 s on 4 vCPUs (AMD EPYC).", "r²SCAN single point with exchange couplings, stopped by an error (16 atoms, 6×6×6 k-mesh, spin-polarised): 2.5 min on 16 vCPUs (Intel Xeon).", "Together these used 42 vCPU-minutes."]}}